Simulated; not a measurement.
{"formula": "Ag2Ti2P2S11", "space_group": "Pnma", "property": "Bader charges", "method": {"name": "r²SCAN+rVV10, with Bader's analysis of the density", "program": "our DFT code", "known_error": "In our tests on over 100 crystals, our DFT code's and VASP's mean charges of an element differed by 0.01 e in the median, and by about 0.3 e at most, in perchlorates, where our DFT code's match a calculation with all the electrons."}, "notes": ["Sites are numbered by element in the order of the structure's list, and are given only where an element's atoms differ by 0.05 e or more.", "A Bader charge is not an oxidation state: in a salt it's usually smaller, and in an alloy it also counts how the atoms share the space.", "Our own script averages the atoms' charges, and gives any maximum of the density on a bond between two like atoms of a non-metal or metalloid to those atoms.", "The remaining notes are on the crystal's structure and ground state.", "r²SCAN+rVV10 puts Cu's and Ag's filled d levels too high, so such a compound's gap is typically 0.6 to 1.1 eV too narrow, and can close."], "structure": {"cell": {"a": 8.496, "b": 6.83, "c": 24.084}, "sites": [["Ag", "4c", 0.0997, 0.25, 0.1942], ["Ag", "4c", 0.1082, 0.25, 0.6928], ["Ti", "8d", 0.2446, 0.5044, 0.9218], ["P", "4c", 0.0012, 0.25, 0.847], ["P", "4c", 0.4954, 0.25, 0.1509], ["S", "4c", 0.1404, 0.25, 0.4842], ["S", "4c", 0.2394, 0.25, 0.343], ["S", "4c", 0.2448, 0.25, 0.8453], ["S", "4c", 0.259, 0.25, 0.9848], ["S", "4c", 0.3799, 0.25, 0.4824], ["S", "4c", 0.3872, 0.25, 0.2254], ["S", "4c", 0.3945, 0.25, 0.7272], ["S", "8d", 0.0399, 0.5035, 0.1068], ["S", "8d", 0.043, 0.0037, 0.6075]], "relaxed_in": "r²SCAN+rVV10", "starting_structure": "a calculated one from the Materials Project"}, "values": {"mean_charges_e": {"Ag": 0.51, "Ti": 1.8, "P": 1.57, "S": -0.71}, "charges_of_unlike_sites_e": {"P1": 1.6, "P2": 1.55, "S1": -0.37, "S2": -0.84, "S3": -0.8, "S4": -0.88, "S5": -0.38, "S6": -0.75, "S7": -0.78, "S8": -0.75, "S9": -0.74}, "mean_basin_volumes_Å3": {"Ag": 20.8, "Ti": 9.0, "P": 10.1, "S": 24.5}}, "ground_state": {"method": "r²SCAN+rVV10", "program": "our DFT code", "energy_above_hull_meV_per_atom": 0, "magnetic_order": "none"}, "run_times": {"this_property": ["Our DFT code, r²SCAN+rVV10 single point with Bader charges (68 atoms, 32 k-points): 81 s on 16 vCPUs (AMD EPYC)."]}}